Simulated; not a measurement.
{"formula": "C21H16O2S", "space_group": "P1", "property": "Bader charges", "method": {"name": "r²SCAN+rVV10, with Bader's analysis of the density", "program": "our DFT code", "known_error": "In our tests on over 100 crystals, our DFT code's and VASP's mean charges of an element differed by 0.01 e in the median, and by about 0.3 e at most, in perchlorates, where our DFT code's match a calculation with all the electrons."}, "notes": ["Sites are numbered by element in the order of the structure's list, and are given only where an element's atoms differ by 0.05 e or more.", "A Bader charge is not an oxidation state: in a salt it's usually smaller, and in an alloy it also counts how the atoms share the space.", "Our own script averages the atoms' charges, and gives any maximum of the density on a bond between two like atoms of a non-metal or metalloid to those atoms.", "The remaining notes are on the crystal's structure and ground state.", "In a crystal of molecules, the gap in r²SCAN+rVV10 was typically 35 to 45% narrower than by G₀W₀ in our tests."], "values": {"mean_charges_e": {"C": 0.06, "H": 0.06, "O": -1.16, "S": 0.06}, "charges_of_unlike_sites_e": {"C1": -0.03, "C2": -0.04, "C3": 0.0, "C4": -0.02, "C5": -0.16, "C6": 0.36, "C7": -0.02, "C8": 0.39, "C9": -0.16, "C10": 0.01, "C11": 0.0, "C12": -0.03, "C13": -0.03, "C14": -0.05, "C15": -0.03, "C16": -0.04, "C17": 1.58, "C18": -0.05, "C19": -0.03, "C20": -0.03, "C21": -0.03, "C22": -0.04, "C23": -0.03, "C24": -0.04, "C25": -0.03, "C26": -0.02, "C27": -0.02, "C28": -0.03, "C29": -0.02, "C30": -0.03, "C31": -0.03, "C32": -0.06, "C33": -0.04, "C34": -0.04, "C35": -0.04, "C36": -0.02, "C37": -0.03, "C38": -0.04, "C39": 1.58, "C40": -0.01, "C41": -0.02, "C42": -0.02, "H1": 0.03, "H2": 0.07, "H3": 0.08, "H4": 0.04, "H5": 0.07, "H6": 0.02, "H7": 0.11, "H8": 0.02, "H9": 0.04, "H10": 0.07, "H11": 0.05, "H12": 0.03, "H13": 0.08, "H14": 0.06, "H15": 0.04, "H16": 0.05, "H17": 0.07, "H18": 0.05, "H19": 0.1, "H20": 0.09, "H21": 0.07, "H22": 0.06, "H23": 0.09, "H24": 0.09, "H25": 0.05, "H26": 0.06, "H27": 0.05, "H28": 0.09, "H29": 0.06, "H30": 0.05, "H31": 0.05, "H32": 0.06, "O1": -1.1, "O2": -1.08, "O3": -1.23, "O4": -1.23}, "mean_basin_volumes_Å3": {"C": 10.5, "H": 6.6, "O": 16.1, "S": 24.2}}, "structure": {"cell": {"a": 8.418, "b": 8.873, "c": 11.23, "alpha": 76.35, "beta": 81.1, "gamma": 74.92}, "sites": [["C", "1a", 0, 0, 0], ["C", "1a", -0.0101, 0.2324, 0.3469], ["C", "1a", 0.0132, 0.641, 0.395], ["C", "1a", 0.0279, 0.4359, 0.8679], ["C", "1a", 0.0605, 0.4812, 0.4561], ["C", "1a", 0.1119, 0.8967, 0.8049], ["C", "1a", 0.1125, 0.7181, 0.2864], ["C", "1a", 0.1494, 0.2776, 0.2918], ["C", "1a", 0.1554, 0.629, 0.6996], ["C", "1a", 0.1605, 0.4736, 0.7687], ["C", "1a", 0.2477, 0.6646, 0.976], ["C", "1a", 0.2508, 0.7854, 0.8726], ["C", "1a", 0.2741, 0.6577, 0.6009], ["C", "1a", 0.2789, 0.1458, 0.245], ["C", "1a", 0.2931, 0.3521, 0.7396], ["C", "1a", 0.3006, 0.1396, 0.1204], ["C", "1a", 0.3645, 0.9442, 0.705], ["C", "1a", 0.3714, 0.0237, 0.3278], ["C", "1a", 0.3995, 0.8158, 0.813], ["C", "1a", 0.3982, 0.5782, 0.019], ["C", "1a", 0.4046, 0.5342, 0.5737], ["C", "1a", 0.4154, 0.3814, 0.645], ["C", "1a", 0.4134, 0.0126, 0.0794], ["C", "1a", 0.484, 0.8975, 0.2857], ["C", "1a", 0.5059, 0.8913, 0.1615], ["C", "1a", 0.5483, 0.6108, 0.96], ["C", "1a", 0.5507, 0.7304, 0.855], ["C", "1a", 0.6665, 0.2096, 0.4173], ["C", "1a", 0.6972, 0.3335, 0.322], ["C", "1a", 0.7239, 0.198, 0.8918], ["C", "1a", 0.7386, 0.1896, 0.0152], ["C", "1a", 0.7661, 0.6711, 0.5403], ["C", "1a", 0.7961, 0.1014, 0.4781], ["C", "1a", 0.8171, 0.5139, 0.6023], ["C", "1a", 0.8457, 0.106, 0.8231], ["C", "1a", 0.8609, 0.3422, 0.2885], ["C", "1a", 0.8774, 0.0916, 0.0687], ["C", "1a", 0.8635, 0.7324, 0.4386], ["C", "1a", 0.9309, 0.4575, 0.1937], ["C", "1a", 0.9598, 0.1107, 0.4437], ["C", "1a", 0.9643, 0.4198, 0.5603], ["C", "1a", 0.9842, 0.0041, 0.8775], ["H", "1a", -0.0929, 0.4739, 0.8322], ["H", "1a", 0.0073, 0.2974, 0.6075], ["H", "1a", 0.0584, 0.0272, 0.4932], ["H", "1a", 0.0563, 0.7307, 0.2021], ["H", "1a", 0.1081, 0.9251, 0.0427], ["H", "1a", 0.0504, 0.3079, 0.9049], ["H", "1a", 0.1323, 0.6386, 0.0225], ["H", "1a", 0.1141, 0.8377, 0.2955], ["H", "1a", 0.2394, 0.6491, 0.2757], ["H", "1a", 0.23, 0.2343, 0.0558], ["H", "1a", 0.2634, 0.7771, 0.5451], ["H", "1a", 0.2988, 0.2315, 0.7921], ["H", "1a", 0.3575, 0.0284, 0.4246], ["H", "1a", 0.3975, 0.4842, 0.1008], ["H", "1a", 0.4309, 0.0094, -0.0178], ["H", "1a", 0.497, 0.5564, 0.4973], ["H", "1a", 0.5164, 0.2838, 0.6251], ["H", "1a", 0.5563, 0.804, 0.3503], ["H", "1a", 0.5418, 0.196, 0.4468], ["H", "1a", 0.596, 0.7939, 0.1291], ["H", "1a", 0.5975, 0.4204, 0.2757], ["H", "1a", 0.6159, 0.2754, 0.8496], ["H", "1a", 0.6634, 0.5443, 0.9972], ["H", "1a", 0.6658, 0.7575, 0.8083], ["H", "1a", 0.6412, 0.258, 0.0696], ["H", "1a", 0.6511, 0.7466, 0.5716], ["H", "1a", 0.7421, 0.465, 0.6822], ["H", "1a", 0.7675, 0.0079, 0.5536], ["H", "1a", 0.8328, 0.1121, 0.7273], ["H", "1a", 0.8236, 0.8549, 0.3906], ["H", "1a", 0.8905, 0.085, 0.1645], ["H", "1a", 1.0179, 0.4979, 0.9428], ["O", "1a", 0.0997, 0.4108, 0.1916], ["O", "1a", 0.1966, 0.9937, 0.703], ["O", "1a", 0.4581, 0.003, 0.626], ["O", "1a", 0.8653, 0.5756, 0.1242], ["S", "1a", -0.0038, 0.7889, 0.7397], ["S", "1a", 0.2393, 0.349, 0.4025]], "relaxed_in": "r²SCAN+rVV10", "starting_structure": "a measured one from the Crystallography Open Database"}, "ground_state": {"method": "r²SCAN+rVV10", "program": "our DFT code", "energy_above_hull_meV_per_atom": 179, "magnetic_order": "none"}, "notes_on_the_results": {"notes": ["The basins leave out 2% of the cell, where the density is under 0.001 electrons per bohr³.", "The remaining notes are on the crystal's structure and ground state.", "Its volume ends 8% smaller than in the measured structure from which it began. The calculation leaves out thermal and zero-point expansion."]}, "run_times": {"this_property": ["Our DFT code, r²SCAN+rVV10 single point with Bader charges (80 atoms, 60 k-points): 1.8 min on 16 vCPUs (Intel Xeon)."]}}